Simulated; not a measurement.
{"formula": "Ba2LaTaO6", "space_group": "P2_1/c", "property": "point defect", "of": {"defect": "F on O's site", "site": ["O", "4e", 0.2029, 0.0045, 0.2737]}, "method": {"name": "HSE06 supercell at one k-point, with the atoms held where r²SCAN left them after a search in PBEsol, and corrected for its size", "program": "VASP 6.6.1, with our DFT code for the band gap and the permittivities, and pydefect 0.10.1 for the correction"}, "notes": ["Charges from +1 to −1 were calculated, in a supercell of 80 atoms whose images lie 12.2 Å apart. There, at one mean-value k-point, away from Γ, VASP relaxed twelve defect structures with PBEsol, and then, with r²SCAN, the best at each charge that the defect held. A relaxation stops, often at its first step in the second functional, once it is predicted to gain under 4 meV more in the first or 8 meV in the second, and that gain is counted. One that runs out of steps may have up to 50 meV left. The size correction (after Kumagai and Oba) uses a static permittivity of 31 to 47 by axis. Of three sites it is on the one that is lowest at a charge of +1, by 0.08 and 0.08 eV in PBEsol. Its other charges were started only there, and on another site its levels may differ.", "Only the nearest neighbours are listed, so longer bonds may be left out.", "A shallow level's depth isn't the hybrid's own, since the model takes its mass and permittivity from the study in r²SCAN. In such a compound of Ta, HSE06's gap may be too wide as well as too narrow, and the levels' depths err with it.", "The remaining notes are on the crystal's structure and ground state.", "In a wide-gap oxide of Ti, V, Nb, Ta, Mo or W, the gap in r²SCAN is typically 0 to 15% below the measured edge of absorption, by our tests."], "caution": "Some of these results are doubtful; see the notes after them.", "structure": {"cell": {"a": 6.165, "b": 6.097, "c": 10.537, "beta": 125.15}, "sites": [["Ba", "4e", 0.2585, 0.0067, 0.752], ["La", "2a", 0, 0, 0], ["Ta", "2d", 0.5, 0, 0.5], ["O", "4e", 0.2029, 0.0045, 0.2737], ["O", "4e", 0.3053, 0.7222, 0.0387], ["O", "4e", 0.3227, 0.2395, 0.5391]], "relaxed_in": "r²SCAN", "starting_structure": "a calculated one from the Materials Project"}, "values": {"host_band_gap_eV": 5.09, "stable_charges": [1, 0], "further_charges_may_be_stable": true, "transition_levels": [{"charges": "+1/0", "above_valence_band_eV": 5.09, "below_conduction_band_eV": 0.0, "kind": "shallow donor"}]}, "ground_state": {"method": "r²SCAN", "program": "our DFT code", "energy_above_hull_meV_per_atom": 0, "magnetic_order": "none"}, "notes_on_the_results": {"notes": ["VASP then ran HSE06 on two of the defect's structures and on the perfect cell, with the atoms held. Those are the states that were stable in r²SCAN or might become so, and the hybrid hasn't tested any other charge. The valence-band top is the perfect cell's highest level, moved by r²SCAN's step from its k-point to the true top, and the gap of 5.1 eV is HSE06's by our DFT code. These values leave out spin–orbit coupling, which narrows the ground state's gap by 0.02 eV.", "As the Fermi level rises through the gap, the defect's charge goes from +1 to 0. (+1/0) is shallow: no deeper state of its electron was found, and a hydrogen-like model with a calculated band mass of 0.79 free-electron masses binds it by under 0.01 eV. No negative state was found to be stable in the gap (but no starting structure put a second electron into the first one's distortion).", "Counting from the valence-band top, the study from r²SCAN's energies, in the same gap, has (+1/0) at 4.82 eV. That study's energy at a charge of 0 isn't plain r²SCAN's, whose self-interaction tends to spread a carrier. The trapped electron's energy is taken from its orbital, as calculated in the same structure without that carrier.", "At a charge of +1, it has 1 Ta at 2.24 Å, 1 La at 2.45 Å and 2 Ba at 2.71 to 3.09 Å, where O had 1 Ta at 2.00 Å, 1 La at 2.39 Å and 2 Ba at 2.70 to 3.02 Å.", "At a charge of −1 the extra electrons spread widely from each of the search's usual starting structures that settled in PBEsol, whose conduction band lies too low. So four distorted starting structures were relaxed again at a k-point where that band lies 0.17 eV higher. None gave a settled structure with those electrons localised in the gap. A DX centre isn't ruled out."], "on_the_method": {"known_error": "Twenty donors' levels were 0.13 eV from measured ones on average, but the eight deeper than 0.1 eV were 0.3 off and the worst 1.2."}}, "run_times": {"this_property": ["Our DFT code, r²SCAN single point (20 atoms, 36 k-points): 9 s on 4 vCPUs (AMD EPYC).", "Our DFT code, r²SCAN single point (20 atoms, 108 k-points): 12 s on 16 vCPUs (AMD EPYC).", "Our DFT code, HSE06 single point with band energies (20 atoms, 18 k-points, bands at 4 k-points): 1.7 min on 16 vCPUs (AMD EPYC).", "Our DFT code, r²SCAN single point with band energies (20 atoms, 75 k-points, bands at 4 k-points): 13 s on 4 vCPUs (AMD EPYC).", "Our DFT code, r²SCAN DFPT Γ-point phonons, permittivity and Born charges with their ground state (20 atoms, 36 k-points, further k-points of its own for the field's response): 80 s on 16 vCPUs (AMD EPYC).", "pydefect, finite-size charge corrections, 16 runs: 2 to 3 s each on 4 vCPUs, summing to 33 s.", "Its runs, timed or not, include those on the perfect crystal, and the semilocal search for the defect's structures."]}}